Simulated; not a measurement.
{"formula": "KBrF", "space_group": "I4/mmm", "property": "orbital make-up of the electronic states", "method": {"name": "r²SCAN+rVV10, with Löwdin's projections of the states", "program": "our DFT code", "known_error": "In our tests on 61 crystals, our DFT code and VASP agreed within 0.05 eV on a centre and 1 point on a share nine times in ten, but another choice of orbitals often changes a share by 10 to 60% of itself, and typically moves a centre by 0.1 eV, or by 0.3 for an early metal's d and 0.7 for a metal's p."}, "notes": ["Our DFT code projects the states on free atoms' orbitals, made orthogonal by Löwdin's method, and our own script averages over energy, so counts and shares are approximate.", "A shell's centre is the mean energy of the middle 80% of its filled states, over all its element's atoms, and its marks are the means around their 10% and 90% points. Its count includes its share of the bonds, so a formally empty shell has one too.", "What a shell has below the lowest energy that is counted, as in the 2s bands of N, O and F, is left out, so its count can be short.", "Energies are from the valence-band top, and states are counted down to −12 eV, or −17 for K 3p. A shell may have gaps between its marks, so its centre is a mean and needn't be a level. Weight in a distant band can pull a mark far out, and the centre too.", "The shares of the highest filled and the lowest empty state are means over any states that are degenerate with them. Those within 0.3 eV can differ, since a flatter band nearby can outweigh that state.", "The rest of the states lies in shells that aren't named, such as most elements' outer s, or in no orbital, as between the atoms. Most metals' empty p shells aren't projected on, so their neighbours' counts and shares take in part of that weight.", "These states are calculated without spin–orbit coupling, which would split Br 4p.", "The remaining notes are on the crystal's structure and ground state.", "The gap of a halide in r²SCAN+rVV10 is typically 25 to 35% too narrow, by our tests."], "structure": {"cell": {"a": 3.796, "c": 19.243}, "sites": [["K", "4e", 0, 0, 0.1755], ["Br", "4e", 0, 0, 0.4385], ["F", "4e", 0, 0, 0.3098]], "relaxed_in": "r²SCAN+rVV10", "starting_structure": "a calculated one, made by putting other elements into a structure from the Materials Project or the Crystallography Open Database and relaxing it with the learned potential PET-OMat"}, "values": {"filled_shells": {"K 3p": {"electrons_per_atom": 6.0, "centre_eV": -11.56, "lower_mark_eV": -11.7, "upper_mark_eV": -11.4}, "Br 4p": {"electrons_per_atom": 5.0, "centre_eV": -2.27, "lower_mark_eV": -4.8, "upper_mark_eV": -0.4}, "F 2p": {"electrons_per_atom": 5.8, "centre_eV": -2.31, "lower_mark_eV": -3.1, "upper_mark_eV": -1.6}}, "shares_within_0.3_eV_of_the_valence_band_top_percent": {"Br 4p": 96, "F 2p": 3}, "shares_within_0.3_eV_of_the_conduction_band_bottom_percent": {"Br 4p": 77, "F 2p": 10, "the rest": 13}, "shares_of_the_highest_filled_state_percent": {"Br 4p": 97, "F 2p": 3}, "shares_of_the_lowest_empty_state_percent": {"Br 4p": 72, "F 2p": 8, "the rest": 21}}, "ground_state": {"method": "r²SCAN+rVV10", "program": "our DFT code", "energy_above_hull_meV_per_atom": 0, "magnetic_order": "none"}, "notes_on_the_results": {"notes": ["The highest energy at which K 3p holds most of the states is −11.37 eV, and the next band begins 6.20 eV above that."]}, "run_times": {"this_property": ["Our DFT code, r²SCAN+rVV10 single point with density of states (6 atoms, 7×7×7 k-mesh, 15×15×15 k-mesh for the density of states): 11 s on 16 vCPUs (Intel Xeon)."]}}